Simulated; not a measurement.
{"formula": "Cs2PbCeSe4", "space_group": "P2/m", "property": "refractive index and optical absorption", "method": {"name": "r²SCAN+rVV10 by independent particles, moved to HSE06's gap, without excitons, local fields, phonons or spin–orbit coupling", "program": "dft", "known_error": "In our tests on 54 crystals with direct gaps over 1.2 eV, it missed the refractive index measured below the gap by 3% on average, while Abbe numbers were about a quarter too high, and absorption near the edge was often only half the measured."}, "notes": ["The onsets share the error of HSE06's gap. In our three tests on gaps that end in an empty f level, HSE06 without spin–orbit coupling lay 0 to 1.1 eV above the measured optical gap.", "Coordinates of k are in the reciprocal axes of the conventional cell.", "The remaining notes are on the crystal's structure and ground state.", "r²SCAN leaves the 4f electron of trivalent Ce at the Fermi level, which can make an insulator a metal. A partly filled 4f shell has several states in r²SCAN, and a calculation can end in one that is up to 0.1 eV per atom above the lowest.", "Without spin–orbit coupling, the gap in r²SCAN+rVV10 of a compound of Pb, Bi or Po can be far wider than the real one, as it is in PbTe and Bi₂Te₃.", "With spin–orbit coupling a gap in r²SCAN+rVV10 is usually too narrow, so it needn't be nearer the real one than the gap without."], "caution": "Some of these results are doubtful; see the notes after them.", "structure": {"cell": {"a": 7.611, "b": 4.375, "c": 8.603, "beta": 106.71}, "sites": [["Cs", "1a", 0, 0, 0], ["Cs", "1e", 0.5, 0.5, 0], ["Pb", "1f", 0, 0.5, 0.5], ["Ce", "1g", 0.5, 0, 0.5], ["Se", "2m", 0.2538, 0, 0.6917], ["Se", "2n", 0.2869, 0.5, 0.3123]], "relaxed_in": "r²SCAN+rVV10", "starting_structure": "a calculated one from the Alexandria database"}, "values": {"refractive_index_at_long_wavelengths": 2.57, "electronic_permittivity": 6.59, "refractive_index_at_589_nm": 2.65, "refractive_index_at_589_nm_by_polarisation": {"along a": 2.57, "perpendicular to the ab plane": 2.59, "along b": 2.84}, "birefringence_at_long_wavelengths": 0.345, "birefringence_at_589_nm": 0.276, "abbe_number": null, "onset_of_direct_absorption_at_1_per_μm_eV": 1.56, "onset_above_band_gap_eV": 0.33, "onset_of_direct_absorption_at_10_per_μm_eV": 1.98, "direct_absorption_at_589_nm_per_μm": 9.8, "efficiency_of_an_ideal_solar_cell_0.5_μm_thick_by_direct_absorption_percent": 25.2}, "ground_state": {"method": "r²SCAN+rVV10", "program": "dft", "energy_above_hull_meV_per_atom": 11, "magnetic_order": "none"}, "notes_on_the_results": {"notes": ["Every transition is moved up by 0.62 eV, which makes the least direct gap 1.24 eV, as in HSE06. That is also its band gap.", "The transition across r²SCAN+rVV10's least direct gap, at the zone-boundary point k = (0, 0.5, 0.5), is forbidden or nearly so: its Kane energy 2|p|²/m is under 0.01 eV. The first transition at that point whose mean Kane energy is 1 eV or more lies 2.78 eV higher.", "Direct absorption that is under 1 per μm, but can still matter in a thick piece, begins at the least direct gap of 1.24 eV.", "Some polarisation reaches 1 per μm at 1.52 eV, and at 1.76 eV all of them do, a spread of 0.24 eV. The first polarisation lies at 6° from a and the last nearly perpendicular to the ab plane, 80° apart.", "Up to 8 eV, the mean ε₂, smoothed by 0.1 eV, has peaks of 3.2 at 2.5 eV, 8.9 at 4.5 eV and 9.3 at 5.4 eV.", "Light of 589 nm lies above the direct gap, so the index there is the real part of a complex one, which we haven't tested and which can change fast with the wavelength. The mean index doesn't rise from 656 nm to 486, where it is 2.93 and 2.65, so it has no Abbe number.", "Sunlight (AM1.5G) offers 38.2 mA/cm² above the band gap of 1.24 eV, of which a film 500 nm thick on a mirror, with no reflection at its front, absorbs 29.3. With only the radiative loss of a perfect absorber with that gap, a film's efficiency would be 25.2%. That is as uncertain as the absorption near the edge.", "The shift exceeds the gap that it corrects, so the strength of the absorption near the edge is uncertain. If p, d or f levels of Pb form a band edge, spin–orbit coupling mixes them, which can brighten a weak or forbidden transition, though not one that parity forbids, and can shrink the spread between polarisations. r²SCAN+rVV10 misplaces the f levels of Ce, so the transitions from or to them are unreliable.", "Spin–orbit coupling, which is left out, narrows the least direct gap by 0.10 eV, and may move the onsets by as much.", "The remaining notes are on the crystal's structure and ground state.", "Its Ce comes out tetravalent, with no moment, which is doubtful in a compound without N, O, F or Cl: in our tests Ce was trivalent in all 30 such compounds that had a gap and a measured structure, though most of their formulas ask for that. So the real crystal, if it exists, may have moments on Ce, and then a narrower gap or none, whatever the method's usual error."]}, "run_times": {"this_property": ["HSE06 single point with band energies (8 atoms, 54 k-points, bands at 8 k-points): 3.0 min on 16 vCPUs (AMD EPYC).", "r²SCAN+rVV10 single point with independent-particle optics (8 atoms, 120 k-points, 60-point k-mesh for the optics, 114 bands, k·p interpolation between the k-points): 74 s on 4 vCPUs (Intel Xeon).", "r²SCAN+rVV10 single point with independent-particle optics (8 atoms, 120 k-points, 1 k-point for the optics, 26 empty bands): 62 s on 4 vCPUs (Intel Xeon).", "Together these used 57 vCPU-minutes."]}}